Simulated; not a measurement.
{"title": "Dissociative adsorption, on bare Pt(111): SiH₂Cl₂ dissociates at its bond to Cl", "sort": "dissociative adsorption", "process": "Steps of this sort occur in chemical vapour and atomic layer deposition. These molecules and this surface are one of many combinations that were calculated for comparison, and need not be a working process.", "equation": "SiH₂Cl₂ → SiH₂Cl* + Cl*", "notation": "A star marks what is bound to the surface.", "surface": "bare Pt(111)", "molecules": ["SiH₂Cl₂, dichlorosilane (DCS)"], "series": [{"series": "on several surfaces: SiH₂Cl₂ dissociates at its bond to Cl", "what_changes": "the surface", "here": "bare Pt(111)"}, {"series": "on bare Pt(111): a precursor of Si dissociates at its bond to Cl", "what_changes": "the rest of the precursor", "here": "SiH₂Cl₂"}, {"series": "on bare Pt(111): SiH₂Cl₂ loses one Cl after another, the first as it arrives from the gas", "what_changes": "the number of ligands already lost", "here": 0}], "method": {"slab": "The slab was cut from the bulk crystal, with 4 atomic layers. The lowest 2 are held at the bulk's places. The cell has r²SCAN+rVV10's own lattice constants. For this record DFT relaxed all but the 32 held atoms of the slab's 64 (Pt₆₄), in a periodic cell of 11.10 by 11.10 Å at 120° (1.07 nm²) that is 25 Å high.", "dft": "Plane-wave PAW DFT in our DFT code, with a cutoff of 570 eV (around which the plane waves fade out), a 3×3 mesh of k-points centred on Γ, Gaussian smearing of 0.2 eV and a dipole correction. Each gas is one molecule in a box, at the same cutoff. Structures were converged on r²SCAN+rVV10's own forces, to 0.03 eV/Å unless a doubt says otherwise, by our optimiser, in which a learned potential only chooses the next point. Each energy is then a single point with a search for lower electronic states, magnetic ones included. The values in rev-vdW-DF2 and RPBE are such single points on r²SCAN+rVV10's structures, and not those methods' own minima or saddles. RPBE has no dispersion term, so can put a state that dispersion binds, as it does a large adsorbed molecule, far too high.", "search": "Paths were searched with the potential PET-MAD (PET-MAD-S 1.6, learned from r²SCAN without spin), with D3(BJ) added. From 6 choices of reacting atoms it relaxed 240 poses with the bonds half made, tried to climb from 33 of them to saddles, and drove the bonds from 78 other starts, and found 6 paths, repeats included. The choices were of these sorts: over one Pt atom; with the molecule's Si brought to a Pt atom bonded to nine Pt, and its Cl to a Pt atom bonded to nine Pt; with only the ligand brought to a Pt atom bonded to nine Pt. A second learned potential made 79 further searches for saddles and relaxed 200 poses of the adsorbed gas. One of the lowest paths was then tried in DFT. A path, or another reaction altogether, may exist.", "zero_point_terms": "They are harmonic, from the vibrations of 6 atoms at and around the reacting bonds, with all the others held. Each is for r²SCAN+rVV10's own states, and needn't suit a method whose value is between others.", "warnings": "The optimiser's points go through the program's interface for dynamics, which can warn of a trajectory's energy whenever the search jumps to an unrelated structure. A real change of electronic state at a given structure shows against its single point, and is then listed as a doubt."}, "known_errors": ["This sort of step missed our check against measurements. Against 10 barriers from the gas to the dissociation of H₂, CH₄ and NH₃ on elemental metals, derived from experiments, r²SCAN+rVV10 was off by 0.34 eV on average (55% of their mean size), and too low in 9. Of 24 differences over 0.3 eV between those cases, r²SCAN+rVV10 had the right sign in 24, and was off by 0.26 eV (35%) on average. Most of the references are for a rigid face, where ours relaxes. That of H₂ on Ru is on the way in from the gas, where ours is a later saddle. No precursor was checked.", "In 97 random steps of this kind, searched with one potential, a second search with twice the tries found a path more than 0.1 eV lower, or one with no barrier, in 16, where barriers averaged 0.9 eV. Three slower ones hadn't ended, and neither search can find a mechanism that wasn't among its routes.", "On our structures, mostly of non-metals, VASP's single points repeated 133 of r²SCAN+rVV10's barriers to 0.008 eV on average (1% of their mean size), and 159 reaction energies to 0.012 eV (1%). A finer k-mesh moved such values by under 0.01 eV on average (under 1%), and by 0.17 eV at most.", "Energies are electronic ones, extrapolated to no smearing, with no zero-point, thermal or entropy terms and no spin–orbit coupling. They hold for this slab and coverage, and the slab's size wasn't varied for this case."], "doubts": ["Some of these results are doubtful; see the notes after them."], "reacting_bonds": {"where_the_product's_search_began": "with only the ligand brought to a Pt atom bonded to nine Pt", "bonds_to_break": ["Si65–Cl68"], "pairs_that_the_search_drew_together": ["Cl68–Pt60"]}, "outcome": "No path for this step was found, so the barrier is unknown. One search ended thus: “It reacted in another way first.” The product is the lowest that a separate search with the potential found, relaxed by DFT.", "values": [{"quantity": "barrier", "definition": "No path was found.", "eV": null}, {"quantity": "reaction energy", "definition": "The energy of the surface after the step less that of the reactants apart. It's negative where the step releases energy.", "eV": {"r²SCAN+rVV10": -1.57, "rev-vdW-DF2": -1.15, "RPBE": 0.18}, "agreement": "The slab's 2 methods with dispersion agree on the sign, and span 0.42 eV, or 27% of r²SCAN+rVV10's value. RPBE, without dispersion, has the opposite sign to r²SCAN+rVV10.", "zero_point_term_to_add_eV": {"r²SCAN+rVV10": -0.01}}], "states": {"about": "All of these are r²SCAN+rVV10's, unless a key names another method. An atom's number is its place in the cell, and a bonded neighbour is any atom within about 1.3 times the sum of the covalent radii, which at a saddle can be a mere contact. Energies count from the surface before the step, with any arriving gas far away. Stiff vibrations are the harmonic ones above 1300 cm⁻¹, of the atoms around the reacting bonds alone. Where a molecule has no bound empty level, its LUMO is a state of its box. A d band's centre is taken from 10 eV below the Fermi level to 5 eV above. The dipole is the whole cell's, and is positive where its positive end is on top.", "in_order": [{"state": "the surface before the step", "is": "a minimum", "bonded_neighbours_Å": {"Pt60": "9 Pt at 2.77 to 2.79"}, "bader_charges_e": {"Pt60": -0.05}, "work_function_eV": 5.82, "d_band_centres_from_the_fermi_level_eV": {"Pt60": -2.43}, "dipole_e_Å": 0.0}, {"state": "the arriving gas", "is": "a molecule of SiH₂Cl₂", "lengths_Å": {"Si65–Cl68": 2.04}, "stiff_vibrations_per_cm": [2266, 2280], "bonded_neighbours_Å": {"Si65": "H66 1.47, H67 1.47, Cl68 2.04, Cl69 2.04", "Cl68": "Si65 2.04"}, "bader_charges_e": {"Si65": 2.91, "Cl68": -0.78}, "homo_lumo_gap_eV": {"r²SCAN+rVV10": 7.38}}, {"state": "the surface after the step", "is": "a minimum", "energy_eV": -1.57, "lengths_Å": {"Si65–Cl68": 4.54, "Cl68–Pt60": 2.47}, "stiff_vibrations_per_cm": [2206, 2221], "bonded_neighbours_Å": {"Pt60": "Cl68 2.47, 9 Pt at 2.66 to 2.98", "Si65": "H67 1.48, H66 1.48, Cl69 2.15, Pt64 2.26", "Cl68": "Pt55 2.47, Pt60 2.47, Pt56 2.48"}, "bader_charges_e": {"Pt60": 0.05, "Si65": 2.68, "Cl68": -0.33, "sum over the atoms from the gas": 0.36}, "work_function_eV": 5.39, "dipole_e_Å": 0.25, "other_bonds_since_the_reactants": "Pt55–Cl68, Pt56–Cl68, Pt63–Cl69 and Pt64–Si65 formed"}]}, "structures": {"about": "Positions in Å of the reacting groups and the atoms that hold them, with the vacuum along +z. The slab is periodic in its plane, so two bonded atoms may be printed a cell apart. The minima and saddles are r²SCAN+rVV10's.", "the surface before the step": "Pt55 5.55 1.60 12.79; Pt56 4.16 4.00 12.79; Pt60 6.94 4.01 12.79; Pt63 11.10 1.60 12.79; Pt64 9.71 4.01 12.79", "the surface after the step": "Pt55 5.54 1.47 12.79; Pt56 4.06 4.06 12.78; Pt60 7.03 4.06 12.78; Pt63 11.10 1.56 12.85; Pt64 9.75 4.01 12.95; Si65 10.02 3.69 15.17; H66 8.76 3.50 15.94; H67 10.91 4.64 15.88; Cl68 5.55 3.19 14.56; Cl69 11.01 1.80 15.44"}, "notes_on_the_results": {"doubts": ["One of the potential's lowest adsorbed complexes reacted as DFT relaxed it, by this step or another, so there may be a way with no barrier, or a deeper well before the saddle.", "The program warned of the electronic state or energy of the surface before the step (unconfirmed nonmagnetic state).", "The program warned of the electronic state or energy of the surface after the step (unconfirmed nonmagnetic state)."]}, "run_times": ["search for the step's paths with the learned potential PET-MAD and D3(BJ), 2 runs (69 atoms): 4,391 to 6,208 s each on 16 vCPUs (AMD EPYC, Intel Xeon).", "first guesses at the step's saddles with the learned potential PET-MAD and D3(BJ), 2 runs (69 atoms): 297 to 319 s each on 16 vCPUs (AMD EPYC).", "searches for saddles and their ends with a learned potential, and not DFT, 4 runs (69 atoms): 23 to 162 s each on one shared H100.", "relaxations with a learned potential, and not DFT, 3 runs (69 atoms): 37 to 46 s each on one shared H100.", "checks of the proposed structures with the learned potential PET-MAD and D3(BJ), 2 runs (69 atoms): 19 to 22 s each on 8 vCPUs (AMD EPYC, Intel Xeon).", "r²SCAN+rVV10 relaxation in our DFT code, with the learned potential PET-MAD choosing the steps, 10 runs (64 to 69 atoms): 84 to 2,986 s each on 16 vCPUs (AMD EPYC, Intel Xeon).", "r²SCAN+rVV10 single point in our DFT code, with a search for lower electronic states, 10 runs (64 to 69 atoms): 1,506 to 4,774 s each on 16 vCPUs (AMD EPYC, AMD EPYC 9755, Intel Xeon).", "r²SCAN+rVV10 relaxation of a molecule in our DFT code, with the learned potential PET-MAD choosing the steps (5 atoms): 64 s on 8 vCPUs (Intel Xeon).", "r²SCAN+rVV10 single point of a molecule in our DFT code, with a search for lower electronic states (5 atoms): 44 s on 8 vCPUs (Intel Xeon).", "r²SCAN+rVV10 search for saddles and their ends in our DFT code, with the learned potential PET-MAD choosing the steps, 2 runs (69 atoms): 3,630 to 6,473 s each on 16 vCPUs (AMD EPYC, Intel Xeon).", "search for the lowest product with the learned potential PET-MAD and D3(BJ) (69 atoms): 221 s on 16 vCPUs (Intel Xeon).", "rev-vdW-DF2 single point of a molecule in our DFT code, with a search for lower electronic states (5 atoms): 39 s on 8 vCPUs (AMD EPYC 9755).", "RPBE single point of a molecule in our DFT code, with a search for lower electronic states (5 atoms): 18 s on 8 vCPUs (AMD EPYC 9755).", "rev-vdW-DF2 single point in our DFT code, with a search for lower electronic states, 2 runs (64 to 69 atoms): 333 to 499 s each on 16 vCPUs (AMD EPYC, Intel Xeon).", "RPBE single point in our DFT code, with a search for lower electronic states, 2 runs (64 to 69 atoms): 292 to 342 s each on 16 vCPUs (AMD EPYC).", "r²SCAN+rVV10 force constants by finite differences in our DFT code, 2 runs (64 to 69 atoms): 145 to 2,096 s each on 16 vCPUs (AMD EPYC, Intel Xeon).", "r²SCAN+rVV10 force constants by finite differences in our DFT code (5 atoms): 179 s on 8 vCPUs (AMD EPYC 9755)."]}